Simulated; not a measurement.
{"formula": "La4FeSb2Se10", "space_group": "Pbcm", "property": "relaxed structure and ground state", "method": {"name": "r²SCAN", "program": "dft", "spin_orbit_shift_from": {"band gap": "r²SCAN+SOC", "formation energy": "r²SCAN+SOC"}, "in_general": "The crystal is relaxed with density functional theory in a plane-wave PAW code, using r²SCAN, a meta-GGA functional, with spin. DFT starts from a learned potential's guess (PET-MAD or PET-OMat) where that lies near the starting structure, and from the starting structure too where the guess goes far. A few collinear magnetic orders are tried wherever a moment survives, and the relaxation keeps the starting symmetry unless such an order lowers it. All this is at 0 K, for perfectly ordered crystals, without zero-point energy, spin–orbit coupling, a Hubbard U or long-range dispersion forces."}, "structure": {"cell": {"a": 15.702, "b": 7.995, "c": 13.938}, "sites": [["La", "4c", 0.125, 0.25, 0], ["La", "4c", 0.625, 0.25, 0], ["La", "4d", 0.1896, 0.624, 0.25], ["La", "4d", 0.4353, 0.371, 0.25], ["Fe", "4c", 0.3772, 0.25, 0], ["Sb", "4d", 0.0346, 0.9545, 0.25], ["Sb", "4d", 0.2837, 0.0464, 0.25], ["Se", "4d", 0.1262, 0.2382, 0.25], ["Se", "4d", 0.3746, 0.7583, 0.25], ["Se", "8e", 0.0452, 0.5783, 0.1023], ["Se", "8e", 0.2073, 0.5882, 0.6026], ["Se", "8e", 0.2901, 0.0764, 0.6024], ["Se", "8e", 0.4644, 0.0838, 0.1054]], "relaxed_in": "r²SCAN", "starting_structure": "a measured one from the Crystallography Open Database", "before_relaxation": {"space_group": "Pbcm", "cell": {"a": 15.596, "b": 7.869, "c": 13.96}, "sites": [["La", "4c", 0.1208, 0.25, 0], ["La", "4c", 0.6236, 0.25, 0], ["La", "4d", 0.188, 0.6262, 0.25], ["La", "4d", 0.4354, 0.371, 0.25], ["Fe", "4c", 0.3764, 0.25, 0], ["Sb", "4d", 0.034, 0.9507, 0.25], ["Sb", "4d", 0.2842, 0.0493, 0.25], ["Se", "4d", 0.1292, 0.2439, 0.25], ["Se", "4d", 0.3706, 0.7579, 0.25], ["Se", "8e", 0.0444, 0.5813, 0.1029], ["Se", "8e", 0.207, 0.5836, 0.6026], ["Se", "8e", 0.2885, 0.0756, 0.6027], ["Se", "8e", 0.4652, 0.0824, 0.1061]]}}, "values": {"volume_Å3_per_atom": 25.73, "density_g_per_cm3": 6.24, "formation_energy_eV_per_atom": -1.496, "cohesive_energy_eV_per_atom": 4.48, "band_gap_eV": 0.4, "least_direct_gap_eV": 0.4, "formation_energy_with_spin_orbit_eV_per_atom": -1.493, "band_gap_with_spin_orbit_eV": 0.4, "magnetic_order": "antiferromagnetic", "net_spin_moment_μB_per_formula_unit": 0.0, "largest_atomic_spin_moment_μB": 3.25}, "measured": ["Measured at an unlisted temperature: a = 15.596 Å, b = 7.869 Å and c = 13.960 Å (Zhao et al., Inorganic Chemistry, 2009; COD 4303799). The relaxed volume is 2.1% larger. In the measured cell, the relaxed fractional coordinates put every atom within 0.07 Å of its measured place."], "notes_on_the_results": {"notes": ["Relaxed La₄FeSb₂Se₁₀: space group Pbcm, 68 atoms in the primitive cell, 25.73 Å³ per atom, 6.24 g/cm³", "Neighbours: La1 and La2 have 10 Se at 3.21 to 3.49 Å. La3 has 8 Se at 3.05 to 3.24 Å and 3 Sb (1 at 3.59, 1 at 3.69 and 1 at 3.77 Å). La4 has 8 Se at 3.07 to 3.24 Å and 1 Sb at 3.52 Å. Fe has 4 Se (2 at 2.41 and 2 at 2.42 Å) [FeSe₄ tetrahedron]. Sb1 has 6 Se (3 at 2.61 to 2.69 and 3 at 3.06 to 3.42 Å) and 1 La at 3.59 Å [2 more Se at 3.65 Å]. Sb2 has 4 Se (2 at 2.61, 1 at 2.71 and 1 at 2.91 Å) and 1 La at 3.52 Å [SbSe₄, all to one side, with angles of 80, 84, 104 and 154°]. Se1 has 3 Sb (1 at 2.69, 1 at 2.91 and 1 at 3.06 Å) and 3 La (1 at 3.24 and 2 at 3.49 Å). Se2 has 1 Sb at 2.71 Å and 5 La at 3.10 to 3.49 Å. Se3 has 1 Sb at 2.61 Å and 3 La (1 at 3.08, 1 at 3.24 and 1 at 3.33 Å). Se4 has 2 Sb at 2.61 and 3.42 Å and 3 La (1 at 3.10, 1 at 3.26 and 1 at 3.32 Å). Se5 and Se6 have 1 Fe at 2.41 to 2.42 Å and 4 La at 3.05 to 3.35 Å. The shortest La–Fe distance is 3.73 Å and Sb–Sb 3.98 Å.", "Formation energy: −1.496 eV per atom, from double hcp La (space group P6_3/mmc), ferromagnetic bcc Fe (space group Im-3m), rhombohedral Sb (space group R-3m) and trigonal Se (space group P3_121).", "Magnetism: antiferromagnetic, with no net moment. Spins are opposed in all of the Fe–Fe pairs at 5.55 Å and in none at 6.97 Å. The spins form (100) layers 3.9 to 11.8 Å apart, two up and two down. The moments within atomic spheres, whose radii are about 0.4 of each atom's shortest bond and so grow with it, are Fe ±3.25, Se5 ±0.04, Se6 ±0.04 μB.", "This is the lowest state found from 16 collinear starts. On the structure relaxed from parallel spins, rougher runs with fewer k-points give the states these energies in meV per Fe, by the share of Fe–Fe pairs that are opposed: this order (all at 5.55 Å, none at 6.97 Å and none at 12.50 Å), −10.7; all at 5.55 Å, none at 6.97 Å and all at 12.50 Å, −10.3; all at 5.55 Å, half at 6.97 Å and none at 12.50 Å, −9.5; all at 5.55 Å, half at 6.97 Å and all at 12.50 Å, −9.1; parallel, 0. With the full k-points, and relaxed only where that promised a gain, this state lies 10.4 meV per Fe below parallel spins. Relaxing this order promised next to no gain, so its structure is the one to which the parallel start relaxed. The list leaves out further states, from −8.4 up.", "Band gap (r²SCAN): 0.40 eV, direct. That is in the zone of the magnetic cell, which is twice as large as the crystal's primitive cell and folds its bands.", "Band gap in r²SCAN, with spin–orbit coupling: 0.40 eV, against 0.40 eV without it.", "Spin moments in μB with the coupling (and without it, on the same k-mesh), given without their signs, and started from the ground state's own along c: Fe 3.25 (3.25). Orbital moments aren't counted.", "In r²SCAN the coupling raises the formation energy by 0.003 eV per atom, to −1.493."]}, "run_times": {"this_calculation": ["The learned potential PET-OMat, first guess at the structure, which DFT may not use (68 atoms): 9 s on 4 vCPUs (AMD EPYC).", "r²SCAN single point, 24 runs: from 41 s (68 atoms, 8 k-points, light settings) to 6.5 min (136 atoms, 12 k-points, spin-polarised) on 16 vCPUs, summing to 79 min.", "r²SCAN relaxation (68 atoms, 24 k-points, spin-polarised, 9 steps): 19 min on 16 vCPUs (Intel Xeon).", "r²SCAN single point with band energies, 2 runs (136 atoms, 12 k-points, spin-polarised): 13 min (bands at 17 k-points) and 40 min (bands at 44 k-points) on 16 vCPUs.", "r²SCAN+SOC single point with band energies, 2 runs (136 atoms, 6 k-points, bands at 12 k-points): 10 to 11 h each on 32 vCPUs (AMD EPYC).", "Together these used 725 vCPU-hours."]}}